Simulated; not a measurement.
{"formula": "Rb4CeAc3O8", "space_group": "R-3m", "property": "relaxed structure and formation energy", "method": {"name": "r²SCAN+U (U = 1 eV on Ce)", "program": "dft", "known_error": "On oxides and halides of Ce and uranium in our tests, it missed measured formation enthalpies by 0.04 eV per atom on average."}, "notes": ["A learned potential took the relaxation's first steps, and DFT finished it. No distortion of lower symmetry was looked for, except any that an order of spins or orbitals brings, so the crystal may be unstable against one.", "The values with spin–orbit coupling rest on a further run, with no atom moved and the spins started along c. All the others leave it out.", "The hull is built from a list of measured and predicted phases of these elements, in the same method. Most of those were relaxed by a learned potential and then loosely by DFT, which in a few left the potential's cell as it was.", "The energies of the metals with a U, and of O₂, F₂ and Cl₂, each have a shift that is fitted to measured formation enthalpies.", "A label such as Rb1 counts that element's sites, in the structure's order.", "The formation energy is relative to bcc Rb, Ce's fitted energy, fcc Ac and O₂'s fitted energy.", "Our list of phases has no other structure of this formula, so none was compared.", "Actinium has no stable isotope, so this crystal is radioactive.", "The electrons with a U may settle in several states, and this is the lowest that a search found in this cell. The moment on Ce is the spin alone, without the orbital moment, which opposes the spin and is usually larger.", "The formation energy isn't corrected for spin–orbit coupling.", "In our tests on UO₂, CeO₂ and CeF₃, the gap in r²SCAN+U was about 1 to 3 eV too narrow (against the measured gaps in Chen and Kaltsoyannis, J. Phys. Chem. C 126, 11426, 2022; Lukens et al., Chemical Science, 2023; and Itoh et al., Journal of Luminescence, 2009).", "r²SCAN+U can choose the wrong magnetic order, or give one to a crystal that really has none."], "caution": "Some of these results are doubtful; see the notes after them.", "structure": {"cell": {"a": 7.656, "c": 19.705}, "sites": [["Rb", "3a", 0, 0, 0], ["Rb", "9e", 0.5, 0, 0], ["Ce", "3b", 0, 0, 0.5], ["Ac", "9d", 0.5, 0, 0.5], ["O", "6c", 0, 0, 0.2292], ["O", "18h", 0.162, 0.838, 0.5615]], "relaxed_in": "r²SCAN+U (U = 1 eV on Ce)", "before_relaxation": {"source": "a calculated one from the Alexandria database", "space_group": "R-3m", "cell": {"a": 7.688, "c": 19.956}, "sites": [["Rb", "3a", 0, 0, 0], ["Rb", "9e", 0.5, 0, 0], ["Ce", "3b", 0, 0, 0.5], ["Ac", "9d", 0.5, 0, 0.5], ["O", "6c", 0, 0, 0.2281], ["O", "18h", 0.1607, 0.8393, 0.5603]]}}, "values": {"formation_energy_eV_per_atom": -2.844, "energy_above_hull_meV_per_atom": 7, "band_gap_eV": 1.1, "density_g_per_cm3": 6.43, "volume_Å3_per_atom": 20.84, "magnetic_order": "ferromagnetic", "kind_of_order_is_decided_in_this_method": false, "net_moment_μB_per_formula_unit": 1.0, "band_gap_with_spin_orbit_eV": 1.07, "dimensions_of_bonding": 3, "is_polar": false, "nearest_neighbours_Å": {"Ce–O": 2.47, "Ac–O": 2.53, "Rb–O": 3.01}, "neighbours": {"Rb1": "6 O at 3.07 Å [RbO₆ octahedron, angles 80 to 100°]", "Rb2": "6 O (4 at 3.01 and 2 at 3.02 Å) [RbO₆ octahedron, angles 76 to 104°]", "Ce": "6 O at 2.47 Å [CeO₆ octahedron, angles 82 to 98°]", "Ac": "6 O (2 at 2.53 and 4 at 2.55 Å) [AcO₆ octahedron, angles 79 to 101°]", "O1": "3 Ac at 2.53 Å and 3 Rb at 3.02 Å", "O2": "1 Ce at 2.47 Å, 2 Ac at 2.55 Å and 3 Rb (2 at 3.01 and 1 at 3.07 Å)"}, "shortest_distances_of_other_pairs_Å": {"Rb–Rb": 3.83, "Ce–Ac": 3.83, "Ac–Ac": 3.83, "Rb–Ce": 3.96, "Rb–Ac": 3.96}, "lowest_mixture_of_other_formulas": [{"formula": "RbAcO2", "space_group": "R-3m", "share_of_atoms": 0.75, "formation_energy_eV_per_atom": -2.822, "structure_is_by_analogy": true}, {"formula": "RbCeO2", "space_group": "R-3m", "share_of_atoms": 0.25, "formation_energy_eV_per_atom": -2.936, "structure_is_by_analogy": true}], "energy_above_that_mixture_meV_per_atom": 7}, "notes_on_the_results": {"notes": ["Through its 6 O, Ce shares edges with 6 Ac. Through its 6 O, Ac shares edges with 2 Ce and 4 Ac. That count leaves out Rb.", "The magnetic order is undecided, since the lowest states are too close to rank with confidence. The spins lie 7.7 Å or more apart and hardly couple, so they would be paramagnetic at all but the lowest temperatures.", "Occupations of the f shells' natural orbitals, out of 1 for each spin, with U = 1 eV on Ce: Ce, majority 0.98, 0.04, 0.03 × 2, 0.01 × 3 and minority 0.03, 0.02 × 2, 0.01 × 3, 0.00.", "Whether the band gap is direct is left open, since the calculated cell is nearly 4 copies of a smaller one, whose bands it folds together."]}, "run_times": {"relaxation_and_ground_state": ["The learned potential PET-MAD, first guess at the structure, which DFT may not use (16 atoms): 17 s on 4 vCPUs (AMD EPYC).", "r²SCAN+U single point, 8 runs: from 16 s (16 atoms, 3×3×3 k-mesh, light settings) to 34 s (32 atoms, 16 k-points, spin-polarised, light settings) on 4 vCPUs (Intel Xeon), summing to 3.5 min.", "r²SCAN+U single point, 5 runs (spin-polarised): from 18 s (32 atoms, 16 k-points, light settings) to 86 s (32 atoms, 64 k-points) on 16 vCPUs (Intel Xeon), summing to 3.2 min.", "r²SCAN+U search for the lowest filling of the orbitals, 2 runs (16 atoms, 2×2×2 k-mesh, spin-polarised, light settings): 16 to 18 s each on 4 vCPUs (Intel Xeon).", "r²SCAN+U relaxation (16 atoms, 4×4×4 k-mesh, spin-polarised, 7 steps): 2.0 min on 16 vCPUs (Intel Xeon).", "r²SCAN+U single point with band energies, 2 runs (16 atoms, 128 k-points, spin-polarised): 22 s (bands at 3 k-points) and 62 s (bands at 39 k-points) on 16 vCPUs (Intel Xeon).", "r²SCAN+U single point with band energies (16 atoms, 25 k-points, bands at 9 k-points, spin-polarised): 42 s on 4 vCPUs (Intel Xeon).", "r²SCAN+U+SOC single point with band energies (16 atoms, 25 k-points, bands at 9 k-points): 1.7 min on 16 vCPUs (Intel Xeon).", "Together these used 2.6 vCPU-hours."]}}